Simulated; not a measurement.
{"formula": "CuCrHfSe4", "space_group": "Imma", "property": "band gap", "method": {"name": "HSE06, without phonons or spin–orbit coupling", "program": "dft", "known_error": "In our tests on 44 magnetic insulators of 3d metals, HSE06 missed the measured gap, mostly an edge of absorption, by 0.7 eV on average, and was usually too wide."}, "notes": ["Whether the gap is direct is judged in the zone of the magnetic cell, which is twice as large as the crystal's primitive cell and folds its bands.", "HSE06 can open a false gap in a magnetic chalcogenide, pnictide or intermetallic compound of V, Cr, Fe, Co or Ni that is really a metal, or make a real gap far too wide: in one of our tests three times the measured one.", "The remaining notes are on the crystal's structure and ground state.", "The ground state's band edges weren't searched for again with spin–orbit coupling, so its gap with that may be too wide. The ground state's two gaps alone don't show whether spin–orbit coupling has inverted the bands.", "r²SCAN can choose the wrong magnetic order, or give one to a crystal that really has none."], "caution": "The crystal's structure or ground state is in some doubt; see the notes after the results.", "values": {"band_gap_eV": 0.73, "gap_type": "direct", "least_direct_gap_eV": 0.73}, "structure": {"cell": {"a": 7.539, "b": 7.582, "c": 10.635}, "sites": [["Cu", "4e", 0, 0.25, 0.6201], ["Cr", "4a", 0, 0, 0], ["Hf", "4c", 0.25, 0.25, 0.25], ["Se", "8h", 0, 0.0024, 0.2427], ["Se", "8i", 0.2314, 0.25, 0.0003]], "relaxed_in": "r²SCAN", "starting_structure": "a calculated one from the Materials Project"}, "ground_state": {"method": "r²SCAN", "program": "dft", "energy_above_hull_meV_per_atom": 5, "band_gap_eV": 0.26, "band_gap_with_spin_orbit_eV": 0.17, "magnetic_order": "antiferromagnetic"}, "notes_on_the_results": {"notes": ["The remaining notes are on the crystal's structure and ground state.", "Calculated moments can open a gap as narrow as this crystal's in one that is really a metal, as r²SCAN's do in TaSe₂, though a real gap may also be wider."]}, "run_times": {"this_property": ["HSE06 single point with band energies, 2 runs (28 atoms, 18 k-points, spin-polarised): 98 s (bands at 7 k-points) and 2.2 min (bands at 4 k-points) on 32 vCPUs (AMD EPYC).", "PBEsol+U single point, 6 runs (28 atoms, 4 k-points, spin-polarised): 18 s to 2.9 min each on 4 vCPUs, summing to 5.5 min.", "PBEsol+U search for the lowest filling of the orbitals (28 atoms, 4 k-points, spin-polarised, light settings): 19 s on 4 vCPUs (AMD EPYC 9R45).", "HSE06 single point with band energies (28 atoms, 18 k-points, bands at 4 k-points, spin-polarised): 7.1 min on 32 vCPUs (AMD EPYC).", "Together these used 6.2 vCPU-hours."]}}